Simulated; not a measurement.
{"formula": "V4O5F7", "space_group": "P1", "property": "Bader charges", "method": {"name": "r²SCAN+U (U = 1 eV on V), with Bader's analysis of the density", "program": "our DFT code", "known_error": "In our tests on over 100 crystals, our DFT code's and VASP's mean charges of an element differed by 0.01 e in the median, and by about 0.3 e at most, in perchlorates, where our DFT code's match a calculation with all the electrons."}, "notes": ["Sites are numbered by element in the order of the structure's list, and are given only where an element's atoms differ by 0.05 e or more.", "A Bader charge is not an oxidation state: in a salt it's usually smaller, and in an alloy it also counts how the atoms share the space.", "Our own script averages the atoms' charges, and gives any maximum of the density on a bond between two like atoms of a non-metal or metalloid to those atoms.", "The remaining notes are on the crystal's structure and ground state.", "In our tests on five chlorides and bromides, the gap in r²SCAN with a U was up to 1.5 eV too narrow. We have tested no fluoride, whose gap may be several eV too narrow.", "r²SCAN+U can choose the wrong magnetic order, or give one to a crystal that really has none.", "A U can give moments to a compound with one d electron that really has none, as it does the metal SrVO₃, and VO₂, whose ions really pair."], "caution": "The crystal's structure or ground state is in some doubt; see the notes after the results.", "values": {"mean_charges_e": {"V": 2.31, "O": -0.86, "F": -0.7}, "charges_of_unlike_sites_e": {"V1": 2.41, "V2": 2.27, "V3": 2.28, "V4": 2.28, "O1": -0.85, "O2": -0.91, "O3": -0.85, "O4": -0.86, "O5": -0.83}, "mean_basin_volumes_Å3": {"V": 7.0, "O": 14.8, "F": 13.5}}, "structure": {"cell": {"a": 5.074, "b": 5.25, "c": 7.391, "alpha": 92.66, "beta": 89.9, "gamma": 90.77}, "sites": [["V", "1a", 0, 0, 0], ["V", "1a", 0.0219, 0.9692, 0.4971], ["V", "1a", 0.4785, 0.4702, 0.9218], ["V", "1a", 0.5227, 0.4709, 0.4191], ["O", "1a", 0.0878, 0.9631, 0.7088], ["O", "1a", 0.1995, 0.2571, 0.0028], ["O", "1a", 0.4209, 0.4659, 0.7077], ["O", "1a", 0.5906, 0.4742, 0.2068], ["O", "1a", 0.9189, 0.9763, 0.2095], ["F", "1a", 0.1939, 0.6579, 0.4117], ["F", "1a", 0.2904, 0.7705, 0.0051], ["F", "1a", 0.3239, 0.1543, 0.4112], ["F", "1a", 0.6905, 0.7844, 0.5041], ["F", "1a", 0.7003, 0.1644, 0.9136], ["F", "1a", 0.7983, 0.6826, 0.9183], ["F", "1a", 0.8222, 0.2843, 0.504]], "relaxed_in": "r²SCAN+U (U = 1 eV on V)", "starting_structure": "a calculated one from the Materials Project"}, "ground_state": {"method": "r²SCAN+U", "program": "our DFT code", "energy_above_hull_meV_per_atom": 25, "magnetic_order": "antiferromagnetic", "kind_of_order_is_decided_in_this_method": false}, "notes_on_the_results": {"notes": ["The remaining notes are on the crystal's structure and ground state.", "Another structure of this formula, one from the Materials Project in space group P1 too but with its atoms arranged differently, lies 20 meV per atom below the crystal.", "The magnetic order is undecided, since the lowest states are too close to rank with confidence."]}, "run_times": {"this_property": ["Our DFT code, r²SCAN+U single point with Bader charges (32 atoms, 96 k-points, spin-polarised): 4.9 min on 16 vCPUs (Intel Xeon)."]}}